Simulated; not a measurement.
{"formula": "Ca2SiSe4", "space_group": "Pnma", "property": "point defect", "of": {"defect": "Li on Ca's site", "site": ["Ca", "4c", 0.2275, 0.25, 0.4767]}, "method": {"name": "HSE06 supercell at one k-point, with the atoms held where r²SCAN+rVV10 left them after a search in PBEsol, and corrected for its size", "program": "VASP 6.6.1, with our DFT code for the band gap and the permittivities, and pydefect 0.10.1 for the correction", "known_error": "Only two deep acceptors' levels were checked, which were 0.06 and 0.13 eV deeper than measured; it binds localised holes less deeply than our study in r²SCAN, by up to 2 eV in the widest gaps."}, "notes": ["Charges from +3 to −1 were calculated, in a supercell of 56 atoms whose images lie 10.7 Å apart. There, at one mean-value k-point, away from Γ, VASP relaxed 17 defect structures with PBEsol, and then, with r²SCAN+rVV10, the best at each charge that the defect held. A relaxation stops, often at its first step in the second functional, once it is predicted to gain under 4 meV more in the first or 8 meV in the second, and that gain is counted. One that runs out of steps may have up to 50 meV left. The size correction (after Kumagai and Oba) uses a static permittivity of 7.8 to 8.6 by axis. Of two sites it is on the one that is lowest at a charge of −1, by 0.05 eV in PBEsol. Its other charges were started only there, and on another site its levels may differ.", "Only the nearest neighbours are listed, so longer bonds may be left out.", "The remaining notes are on the crystal's structure and ground state.", "The gap in r²SCAN+rVV10 is typically 20 to 30% too narrow, by our tests."], "caution": "Some of these results are doubtful; see the notes after them.", "structure": {"cell": {"a": 14.038, "b": 8.527, "c": 6.521}, "sites": [["Ca", "4a", 0, 0, 0], ["Ca", "4c", 0.2275, 0.25, 0.4767], ["Si", "4c", 0.4074, 0.25, 0.9005], ["Se", "4c", 0.0586, 0.25, 0.7297], ["Se", "4c", 0.4085, 0.25, 0.2464], ["Se", "8d", 0.1702, 0.5399, 0.2606]], "relaxed_in": "r²SCAN+rVV10", "starting_structure": "a calculated one from the Materials Project"}, "values": {"host_band_gap_eV": 3.46, "stable_charges": [0, -1], "further_charges_may_be_stable": true, "transition_levels": [{"charges": "0/-1", "above_valence_band_eV": null, "below_conduction_band_eV": null}]}, "ground_state": {"method": "r²SCAN+rVV10", "program": "our DFT code", "energy_above_hull_meV_per_atom": 8, "magnetic_order": "none"}, "notes_on_the_results": {"notes": ["VASP then ran HSE06 on three of the defect's structures and on the perfect cell, with the atoms held. Those are the states that were stable in r²SCAN or might become so, and the hybrid hasn't tested any other charge. The valence-band top is the perfect cell's highest level, moved by r²SCAN's step from its k-point to the true top, and the gap of 3.5 eV is HSE06's by our DFT code.", "As the Fermi level rises through the gap, the defect's charge goes from 0 to −1. (0/−1) isn't settled: at a charge of 0, the study in r²SCAN, with self-interaction taken out, traps its hole, and the hybrid binds it less than that study does, and by under 0.6 eV if at all, on a structure from that study. It isn't known whether the defect can turn positive.", "Counting from the valence-band top, the study from r²SCAN+rVV10's energies, in the same gap, has (0/−1) at 0.82 eV. That study's energy at a charge of 0 isn't plain r²SCAN's, whose self-interaction tends to spread a carrier. The trapped hole's energy is taken from its orbital, as calculated in the same structure without that carrier.", "At a charge of −1, it has 6 Se at 2.75 to 3.06 Å, where Ca had 6 Se at 2.89 to 2.96 Å.", "With self-interaction taken out, the study in r²SCAN traps a hole 0.82 eV from the valence-band top, at a charge of 0. Methods can differ by half an eV or more on such a carrier, even on one structure.", "These further numbers aren't settled. A state at a charge of 0 isn't counted, since a carrier is bound less than in r²SCAN with its self-interaction taken out. If it is counted, then by HSE06's own states, at 0 and −1, (0/−1) lies 0.48 eV above the valence-band top.", "No starting structure put a second hole into the first one's distortion, so a state with two may lie lower than any here, which would deepen its level or add one.", "HSE06 often makes so wide a gap too narrow, by a few tenths of an eV or, in the widest, by over 2 eV, so levels may lie further from one edge or both than is given, and one just inside the true gap may be missed.", "The remaining notes are on the crystal's structure and ground state.", "Learned potentials relaxed some other structures of this formula and put them higher, and DFT didn't calculate them, so one may still be lower."]}, "run_times": {"this_property": ["Our DFT code, r²SCAN single point (28 atoms, 12 k-points): 21 s on 4 vCPUs (AMD EPYC).", "Our DFT code, r²SCAN single point (28 atoms, 48 k-points): 18 s on 16 vCPUs (AMD EPYC).", "Our DFT code, r²SCAN single point with band energies, 3 runs (28 atoms, 12 k-points): from 12 s (bands at 12 k-points) to 42 s (bands at 80 k-points) on 16 vCPUs (AMD EPYC), summing to 78 s.", "Our DFT code, HSE06 single point with band energies (28 atoms, 18 k-points, bands at 3 k-points): 4.7 min on 32 vCPUs (AMD EPYC).", "Our DFT code, r²SCAN single point with band energies (28 atoms, 30 k-points, bands at 4 k-points): 15 s on 16 vCPUs (AMD EPYC).", "Our DFT code, r²SCAN DFPT Γ-point phonons, permittivity and Born charges with their ground state (28 atoms, 24 k-points, further k-points of its own for the field's response): 3.1 min on 16 vCPUs (AMD EPYC).", "pydefect, finite-size charge corrections, 27 runs: 2 to 5 s each on 4 vCPUs (AMD EPYC), summing to 84 s.", "Its runs, timed or not, include those on the perfect crystal, and the semilocal search for the defect's structures."]}}